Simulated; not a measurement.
{"formula": "CoPd4Pt", "space_group": "C2/m", "property": "Bader charges", "method": {"name": "r²SCAN, with Bader's analysis of the density", "program": "our DFT code", "known_error": "In our tests on over 100 crystals, our DFT code's and VASP's mean charges of an element differed by 0.01 e in the median, and by about 0.3 e at most, in perchlorates, where our DFT code's match a calculation with all the electrons."}, "notes": ["Sites are numbered by element in the order of the structure's list, and are given only where an element's atoms differ by 0.05 e or more.", "A Bader charge is not an oxidation state: in a salt it's usually smaller, and in an alloy it also counts how the atoms share the space.", "Our own script averages the atoms' charges, and gives any maximum of the density on a bond between two like atoms of a non-metal or metalloid to those atoms.", "Electrons between the atoms, as in an electride, count as an atom's unless the density has a maximum there.", "The values leave out spin–orbit coupling.", "The remaining notes are on the crystal's structure and ground state.", "r²SCAN puts the magnetic metals Cr, Fe and Co too low in energy beside many of their compounds, so one that has been made can seem unstable, most of all where that element is among its competing phases.", "r²SCAN can give a metal moments that are too large, or that the real one lacks, and can choose the wrong order."], "structure": {"cell": {"a": 4.745, "b": 8.248, "c": 4.726, "beta": 109.25}, "sites": [["Co", "2a", 0, 0, 0], ["Pd", "4g", 0, 0.3348, 0], ["Pd", "4h", 0, 0.1646, 0.5], ["Pt", "2d", 0, 0.5, 0.5]], "relaxed_in": "r²SCAN", "starting_structure": "a calculated one from the Alexandria database"}, "values": {"mean_charges_e": {"Co": 0.65, "Pd": -0.08, "Pt": -0.33}, "charges_of_unlike_sites_e": {"Pd1": -0.11, "Pd2": -0.05}, "mean_basin_volumes_Å3": {"Co": 10.9, "Pd": 14.9, "Pt": 17.0}}, "ground_state": {"method": "r²SCAN", "program": "our DFT code", "energy_above_hull_meV_per_atom": 23, "magnetic_order": "ferromagnetic"}, "run_times": {"this_property": ["Our DFT code, r²SCAN single point with Bader charges (6 atoms, 972 k-points, spin-polarised): 59 s on 16 vCPUs (AMD EPYC)."]}}